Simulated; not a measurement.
{"formula": "MnCo3H4", "space_group": "Pm-3m", "property": "plasma frequency and Fermi velocity", "method": {"name": "r²SCAN", "program": "The DFT code and BoltzTraP2 26.3.1", "known_error": "In our tests on 28 metals, its plasma frequencies missed the measured ones by 13% in the median and were mostly too high, most of all in the magnets Fe and FeSn, at 1.7 and 2.6 times the measured."}, "notes": ["BoltzTraP2 interpolated the bands from 146 irreducible k-points. The sums over the Fermi surface are at 300 K, without spin–orbit coupling. The plasma frequency is Drude's, unscreened. All electrons are taken to have one mean free path λ, which isn't calculated. Correlations that make electrons heavier are left out.", "These are the figures of the magnetic order that is given, and can change much with that order.", "The remaining notes are on the crystal's structure and ground state.", "r²SCAN can give a metal moments that are too large, or that the real one lacks, and can choose the wrong order.", "r²SCAN puts the magnetic metals Cr, Fe and Co too low in energy beside many of their compounds, so this crystal's energy above the hull may be too high."], "structure": {"cell": {"a": 3.731}, "sites": [["Mn", "1a", 0, 0, 0], ["Co", "3c", 0, 0.5, 0.5], ["H", "1b", 0.5, 0.5, 0.5], ["H", "3d", 0.5, 0, 0]], "relaxed_in": "r²SCAN", "starting_structure": "a calculated one from the Alexandria database"}, "values": {"plasma_frequency_eV": 4.54, "rms_fermi_velocity_1e5_m_per_s": 4.69, "resistivity_times_mean_free_path_1e-16_ohm_m2": 12.3, "spin_polarisation_of_current_percent": 65}, "ground_state": {"method": "r²SCAN", "program": "dft", "energy_above_hull_meV_per_atom": 50, "magnetic_order": "ferromagnetic"}, "notes_on_the_results": {"notes": ["The mean plasma frequency is 4.12 eV for the majority spin and 1.90 eV for the minority spin, which add in squares. In these sums the two spins have 0.12 and 0.11 states per eV and atom, with root-mean-square velocities of 5.89 and 2.85 × 10⁵ m/s. With one relaxation time, the current's spin polarisation is 65%, in favour of the majority spin."]}, "run_times": {"this_property": ["r²SCAN single point with band energies, 2 runs (8 atoms, 13×13×13 k-mesh, spin-polarised): 13 s (bands at 60 k-points) and 15 s (bands at 146 k-points) on 4 vCPUs (Intel Xeon).", "r²SCAN single point with band energies (8 atoms, 13×13×13 k-mesh, bands at 320 k-points, spin-polarised): 10 s on 16 vCPUs (Intel Xeon).", "BoltzTraP2, band interpolation and Boltzmann transport, 2 runs (8 atoms, 10 bands): 16 s (60 irreducible k-points) and 29 s (146 irreducible k-points) on 4 vCPUs (AMD EPYC).", "Together these used 7.5 vCPU-minutes."]}}